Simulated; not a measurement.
{"material": "PdSi on AlGaN₂(10-10)", "family": "contacts to nitride semiconductors", "design": {"semiconductor": "AlGaN2", "face": "(10-10)", "contact": "PdSi"}, "name": "PdSi on AlGaN₂(10-10)", "semiconductor": "AlGaN2", "semiconductor_face": "(10-10)", "contact": "PdSi", "contact_structure": "MnP type", "contact_space_group": "Pnma", "spin": "none, so any magnetic order is left out", "terminating_element": null, "segregated_element": null, "method": "Periodic cells of alternating semiconductor and contact, each with two interfaces and its own orientation of the contact, which takes the strain. The learned potential PET-MAD chose each cell's endings and arrangement. Our DFT code then relaxed all but the semiconductor's middle in r²SCAN (PAW, 480 eV). A barrier joins r²SCAN's Fermi level to the bulk's HSE06 band edges through the electrostatic potential in that middle, with spin–orbit coupling in the valence edge. It is the named face's, and the interface energy is the mean of that face's and the opposite one's. The interface energy is against the bulk semiconductor and the strained contact, whose strain energy is the learned potential's, at the chemical potentials given, which are in the middle of any range that is left free, and against the pure element for any added atoms. That with no reservoir has each cell at the potentials that favour it least, of those that the two crystals allow with the difference between the two mixed elements held as given. A relaxation has settled once its forces are under 0.12 eV/Å and the next step promises under 0.03 eV, or once they are under 0.35 eV/Å and two steps have gained under 0.03 eV.", "check_against_measurements": {"summary": "This method failed its comparison with measurements on such contacts. Against published electron barriers of 13 contacts on GaN and AlN, it was 1.16 eV off (root mean square), though studies of n-type and p-type layers differ by more than that among themselves. Within one study, the difference between two contacts was 1.00 eV off, which is worse than the 0.42 eV of predicting none. AlGaN₂, BN, most compounds and interface energies are unchecked. That comparison came before the search was made to favour stoichiometric faces, and a rerun of most of its cases was still worse than predicting none. The calculated gaps of GaN and AlN are 3.15 and 5.61 eV, against a measured 3.43 (Liu et al., MRS Proceedings) and 6.02 (Physical Review B 82, 075208, 2010). So these values are this method's, and aren't known to be a real contact's.", "properties": {}}, "notes": ["this face is nonpolar, but the ordered crystal's two sides differ, so the barrier is one side's, and is rough, as the potential's slope in the semiconductor's middle is followed in a straight line to the face", "every interface is clean and at 0 K; the search lets the outer 3 to 4 Å of each crystal mix, which for a reactive metal can take up most or all of the contact, as that may be only 11 Å thick", "the search is short and can miss the lowest arrangement, and the barriers have no image lowering or band bending", "the k-mesh is shifted to leave out the zone's centre, so states at a band's very edge aren't sampled; a negative barrier means that the Fermi level lies in the band, and its size is rough", "VASP supplied the band edges' small steps from the k-mesh to the true extrema, and the spin–orbit shift", "the two mixed elements' chemical potentials differ as the energies of formation of AlN and GaN do, or as nearly as the contact allows", "in choosing the cells, any more or less N than a stoichiometric face has was priced at whichever end of the semiconductor's range of chemical potentials favours it least", "AlGaN₂ is an ordered crystal, which stands for the alloy with equal parts"], "electron_barrier_eV": 1.57, "hole_barrier_eV": 2.61, "hse06_band_gap_eV": 4.18, "interface_energy_J_per_m2": 1.49, "interface_energy_with_no_reservoir_J_per_m2": 1.62, "values_are": "means over the cells", "cells_without_a_result": 0, "barrier_standard_error_eV": 0.2, "barrier_standard_error_is": "from these cells' scatter", "chemical_potentials_against_the_elements_eV": {"Al": -2.6, "Ga": -0.65, "N": -0.65, "Pd": -0.51, "Si": -0.51}, "cells": [{"contact_face": "(100)", "contact_strains_percent": [2.6, -1.6], "area_angstrom2": 64.1, "formula": "Al36Ga40N76Pd31Si30", "electron_barrier_eV": 1.87, "hole_barrier_eV": 2.31, "interface_energy_J_per_m2": 1.62, "rough_electron_barrier_at_the_opposite_face_eV": 1.67, "k_mesh": [4, 4, 1], "largest_force_eV_per_angstrom": 0.103, "relaxation_settled": true, "thickest_mixed_layer_angstrom": 0.0, "contact_atoms": 61, "contact_atoms_over_3.6_angstrom_from_the_semiconductors": 39, "structure_from_the_learned_potential": {"lattice_angstrom": [[6.291, 0.0, 0.0], [0.0, 10.195, 0.0], [-0.103, 3.492, 40.756]], "species": ["Si", "Si", "Si", "Si", "Si", "Si", "Pd", "Pd", "Pd", "Pd", "Pd", "Pd", "Si", "Pd", "Si", "Si", "Si", "Ga", "Ga", "Ga", "N", "N", "Ga", "N", "N", "N", "N", "N", "N", "Al", "Al", "Al", "Al", "Ga", "Ga", "N", "N", "Ga", "N", "Ga", "N", "N", "N", "N", "Al", "Al", "Al", "N", "Al", "N", "N", "N", "Ga", "N", "Ga", "Ga", "Ga", "Al", "N", "Al", "N", "Al", "N", "Al", "N", "Ga", "N", "Ga", "N", "Ga", "N", "Ga", "N", "Al", "N", "Al", "N", "Al", "N", "Al", "N", "Ga", "N", "Ga", "N", "Ga", "N", "Ga", "N", "Al", "N", "Al", "N", "Al", "N", "Al", "N", "Ga", "N", "Ga", "N", "Ga", "N", "Ga", "N", "Al", "N", "Al", "N", "Al", "N", "Al", "N", "Ga", "N", "Ga", "N", "Ga", "N", "Ga", "N", "Al", "N", "Al", "N", "Al", "N", "Al", "N", "Ga", "N", "Ga", "N", "Ga", "N", "Ga", "N", "Al", "Al", "Al", "Al", "N", "N", "N", "N", "N", "N", "Ga", "N", "Ga", "N", "Ga", "Ga", "Al", "N", "Al", "Al", "N", "Al", "N", "N", "N", "N", "N", "N", "Ga", "Ga", "Ga", "Ga", "Si", "Si", "Pd", "Pd", "Pd", "Pd", "Pd", "Pd", "Si", "Si", "Si", "Si", "Si", "Si", "Pd", "Pd", "Pd", "Pd", "Pd", "Pd", "Si", "Si", "Si", "Si", "Si", "Si", "Pd", "Pd", "Pd", "Pd", "Pd", "Pd", "Si", "Si", "Si", "Si", "Si", "Si", "Pd", "Pd", "Pd", "Pd", "Pd", "Pd"], "cartesian_positions_angstrom": [[5.521, 4.65, -17.919], [5.555, 1.424, -17.844], [5.373, 8.137, -17.752], [2.223, 9.844, -16.92], [2.358, 6.395, -16.877], [2.56, 3.015, -16.736], [4.697, 6.162, -16.201], [4.649, 10.154, -16.184], [0.914, 4.682, -16.169], [0.84, 1.483, -16.065], [0.712, 8.023, -16.04], [4.702, 2.982, -15.095], [4.658, 8.13, -14.919], [2.467, 9.473, -14.568], [4.72, 5.188, -14.07], [4.689, 0.774, -13.972], [1.462, 5.0, -13.936], [0.306, 8.729, -13.412], [0.232, 2.561, -13.259], [2.872, 2.666, -13.248], [3.054, 5.609, -13.149], [6.234, 5.444, -13.135], [3.092, 7.604, -13.126], [3.24, 0.738, -13.044], [6.121, 0.527, -13.038], [0.049, 8.377, -11.448], [6.286, 3.145, -11.378], [3.144, 3.214, -11.366], [3.16, 8.301, -11.36], [3.149, 10.216, -11.312], [6.266, 5.046, -11.304], [3.127, 5.073, -11.277], [6.256, 0.066, -11.224], [4.775, 7.654, -10.508], [1.554, 7.65, -10.468], [4.711, 5.682, -10.454], [1.546, 5.676, -10.448], [4.702, 2.525, -10.456], [1.579, 0.586, -10.416], [1.578, 2.538, -10.427], [4.684, 0.579, -10.361], [4.735, 8.294, -8.668], [1.573, 8.302, -8.65], [4.716, 3.217, -8.644], [4.715, 5.108, -8.614], [1.565, 5.105, -8.608], [1.576, 10.197, -8.599], [1.571, 3.213, -8.629], [4.71, 10.189, -8.576], [3.141, 5.679, -7.725], [6.287, 5.678, -7.718], [0.001, 0.579, -7.707], [3.154, 7.642, -7.738], [3.139, 0.578, -7.697], [0.004, 7.642, -7.72], [6.284, 2.546, -7.718], [3.148, 2.547, -7.715], [3.144, 0.004, -5.887], [3.147, 8.304, -5.92], [3.146, 5.108, -5.897], [3.146, 3.214, -5.908], [0.002, 0.008, -5.89], [0.0, 8.307, -5.911], [-0.0, 5.105, -5.894], [-0.001, 3.211, -5.909], [1.573, 7.647, -4.994], [1.573, 5.681, -4.994], [1.573, 2.55, -4.994], [1.573, 0.584, -4.994], [4.718, 7.647, -4.994], [4.718, 5.681, -4.994], [4.718, 2.55, -4.994], [4.718, 0.584, -4.994], [4.718, 0.012, -3.178], [4.718, 8.314, -3.178], [4.718, 5.109, -3.178], [4.718, 3.217, -3.178], [1.573, 0.012, -3.178], [1.573, 8.314, -3.178], [1.573, 5.109, -3.178], [1.573, 3.217, -3.178], [3.145, 7.647, -2.27], [3.145, 5.681, -2.27], [3.145, 2.55, -2.27], [3.145, 0.584, -2.27], [0.0, 7.647, -2.27], [0.0, 5.681, -2.27], [0.0, 2.55, -2.27], [0.0, 0.584, -2.27], [0.0, 0.012, -0.454], [0.0, 8.314, -0.454], [0.0, 5.109, -0.454], [0.0, 3.217, -0.454], [3.145, 0.012, -0.454], [3.145, 8.314, -0.454], [3.145, 5.109, -0.454], [3.145, 3.217, -0.454], [4.718, 7.647, 0.454], [4.718, 5.681, 0.454], [4.718, 2.55, 0.454], [4.718, 0.584, 0.454], [1.573, 7.647, 0.454], [1.573, 5.681, 0.454], [1.573, 2.55, 0.454], [1.573, 0.584, 0.454], [1.573, 0.012, 2.27], [1.573, 8.314, 2.27], [1.573, 5.109, 2.27], [1.573, 3.217, 2.27], [4.718, 0.012, 2.27], [4.718, 8.314, 2.27], [4.718, 5.109, 2.27], [4.718, 3.217, 2.27], [0.0, 7.647, 3.178], [0.0, 5.681, 3.178], [0.0, 2.55, 3.178], [0.0, 0.584, 3.178], [3.145, 7.647, 3.178], [3.145, 5.681, 3.178], [3.145, 2.55, 3.178], [3.145, 0.584, 3.178], [3.145, 0.012, 4.994], [3.145, 8.314, 4.994], [3.145, 5.109, 4.994], [3.145, 3.217, 4.994], [0.0, 0.012, 4.994], [0.0, 8.314, 4.994], [0.0, 5.109, 4.994], [0.0, 3.217, 4.994], [1.574, 7.646, 5.891], [1.573, 5.682, 5.907], [1.574, 2.554, 5.904], [1.573, 0.59, 5.898], [4.716, 7.647, 5.89], [4.714, 5.683, 5.907], [4.718, 2.555, 5.905], [4.721, 0.591, 5.899], [1.582, 10.213, 7.7], [4.731, 10.217, 7.7], [4.705, 5.107, 7.715], [1.57, 5.106, 7.716], [1.574, 8.315, 7.712], [4.709, 8.318, 7.713], [1.576, 3.216, 7.737], [4.717, 3.215, 7.742], [3.155, 0.601, 8.596], [6.282, 5.678, 8.611], [6.285, 7.64, 8.583], [0.018, 0.6, 8.614], [3.142, 7.63, 8.603], [3.132, 5.671, 8.646], [0.006, 2.558, 8.642], [3.145, 2.564, 8.652], [3.218, 10.21, 10.374], [6.282, 8.346, 10.386], [6.219, 5.114, 10.418], [0.007, 10.217, 10.413], [3.129, 8.331, 10.43], [3.155, 5.117, 10.486], [0.001, 3.22, 10.493], [3.153, 3.22, 10.515], [4.698, 5.786, 11.267], [4.749, 0.56, 11.278], [1.522, 5.734, 11.295], [1.638, 0.591, 11.294], [1.54, 7.728, 11.296], [4.722, 7.699, 11.312], [4.736, 2.481, 11.406], [1.573, 2.613, 11.464], [1.888, 10.177, 12.931], [1.147, 5.649, 13.015], [4.396, 9.555, 13.326], [5.069, 6.229, 13.494], [0.829, 8.144, 13.672], [4.507, 3.376, 13.769], [0.017, 1.281, 13.772], [1.663, 3.374, 13.894], [3.127, 7.88, 14.39], [3.242, 1.425, 14.378], [3.078, 5.194, 14.486], [6.161, 9.759, 15.345], [6.162, 3.117, 15.486], [6.229, 6.551, 15.53], [3.844, 3.129, 16.473], [3.853, 6.526, 16.414], [3.888, 9.982, 16.28], [1.458, 4.842, 16.431], [1.528, 8.245, 16.396], [1.468, 1.377, 16.323], [5.383, 4.81, 17.374], [5.368, 8.255, 17.327], [5.398, 1.417, 17.326], [2.206, 3.083, 18.229], [2.212, 6.52, 18.219], [2.249, 9.936, 18.135], [4.611, 3.078, 19.195], [4.59, 6.513, 19.168], [4.592, 9.938, 19.139], [0.705, 4.787, 19.192], [0.706, 8.258, 19.14], [0.711, 1.383, 19.183], [3.087, 4.801, 20.134], [3.091, 8.228, 20.113], [3.054, 1.416, 20.178], [6.222, 3.121, 21.03], [6.241, 6.514, 20.97], [6.226, 9.895, 21.0], [3.821, 3.122, 21.931], [3.862, 6.491, 21.978], [3.837, 9.924, 21.902], [1.477, 4.824, 21.941], [1.482, 8.19, 21.887], [1.41, 1.418, 22.001]]}, "structure_relaxed_in_r2scan": {"lattice_angstrom": [[6.291, 0.0, 0.0], [0.0, 10.195, 0.0], [-0.02, 3.445, 40.783]], "species": ["Si", "Si", "Si", "Si", "Si", "Si", "Pd", "Pd", "Pd", "Pd", "Pd", "Pd", "Si", "Pd", "Si", "Si", "Si", "Ga", "Ga", "Ga", "N", "N", "Ga", "N", "N", "N", "N", "N", "N", "Al", "Al", "Al", "Al", "Ga", "Ga", "N", "N", "Ga", "N", "Ga", "N", "N", "N", "N", "Al", "Al", "Al", "N", "Al", "N", "N", "N", "Ga", "N", "Ga", "Ga", "Ga", "Al", "N", "Al", "N", "Al", "N", "Al", "N", "Ga", "N", "Ga", "N", "Ga", "N", "Ga", "N", "Al", "N", "Al", "N", "Al", "N", "Al", "N", "Ga", "N", "Ga", "N", "Ga", "N", "Ga", "N", "Al", "N", "Al", "N", "Al", "N", "Al", "N", "Ga", "N", "Ga", "N", "Ga", "N", "Ga", "N", "Al", "N", "Al", "N", "Al", "N", "Al", "N", "Ga", "N", "Ga", "N", "Ga", "N", "Ga", "N", "Al", "N", "Al", "N", "Al", "N", "Al", "N", "Ga", "N", "Ga", "N", "Ga", "N", "Ga", "N", "Al", "Al", "Al", "Al", "N", "N", "N", "N", "N", "N", "Ga", "N", "Ga", "N", "Ga", "Ga", "Al", "N", "Al", "Al", "N", "Al", "N", "N", "N", "N", "N", "N", "Ga", "Ga", "Ga", "Ga", "Si", "Si", "Pd", "Pd", "Pd", "Pd", "Pd", "Pd", "Si", "Si", "Si", "Si", "Si", "Si", "Pd", "Pd", "Pd", "Pd", "Pd", "Pd", "Si", "Si", "Si", "Si", "Si", "Si", "Pd", "Pd", "Pd", "Pd", "Pd", "Pd", "Si", "Si", "Si", "Si", "Si", "Si", "Pd", "Pd", "Pd", "Pd", "Pd", "Pd"], "cartesian_positions_angstrom": [[5.482, 4.628, -17.9], [5.47, 1.542, -17.77], [5.308, 8.174, -17.701], [2.173, 9.905, -16.924], [2.297, 6.396, -16.89], [2.621, 3.036, -16.64], [4.648, 6.128, -16.219], [4.624, 10.188, -16.174], [0.889, 4.623, -16.192], [0.822, 1.593, -16.061], [0.71, 8.037, -16.052], [4.712, 2.993, -15.097], [4.687, 8.126, -14.949], [2.421, 9.536, -14.596], [4.723, 5.191, -14.077], [4.682, 0.781, -13.966], [1.465, 4.991, -13.963], [0.336, 8.685, -13.413], [0.259, 2.535, -13.3], [2.904, 2.672, -13.257], [3.064, 5.637, -13.154], [6.24, 5.455, -13.138], [3.094, 7.664, -13.174], [3.252, 0.74, -13.017], [6.107, 0.515, -13.03], [0.05, 8.372, -11.429], [6.296, 3.146, -11.394], [3.149, 3.228, -11.362], [3.168, 8.301, -11.365], [3.147, 10.214, -11.308], [6.272, 5.045, -11.312], [3.13, 5.089, -11.285], [6.254, 0.059, -11.226], [4.778, 7.654, -10.515], [1.563, 7.651, -10.477], [4.717, 5.684, -10.448], [1.55, 5.681, -10.441], [4.71, 2.529, -10.473], [1.577, 0.59, -10.406], [1.582, 2.542, -10.443], [4.685, 0.584, -10.353], [4.736, 8.294, -8.664], [1.578, 8.302, -8.648], [4.721, 3.214, -8.646], [4.718, 5.106, -8.619], [1.568, 5.105, -8.614], [1.577, 10.198, -8.6], [1.573, 3.212, -8.631], [4.711, 10.191, -8.579], [3.144, 5.68, -7.722], [6.289, 5.68, -7.716], [0.002, 0.58, -7.702], [3.156, 7.641, -7.74], [3.141, 0.581, -7.693], [0.006, 7.642, -7.725], [6.287, 2.544, -7.723], [3.151, 2.546, -7.723], [3.144, 0.005, -5.888], [3.148, 8.304, -5.917], [3.145, 5.107, -5.9], [3.146, 3.212, -5.908], [0.002, 0.007, -5.891], [0.001, 8.307, -5.91], [-0.001, 5.105, -5.898], [-0.0, 3.21, -5.908], [1.573, 7.647, -4.994], [1.573, 5.681, -4.994], [1.573, 2.55, -4.994], [1.573, 0.584, -4.994], [4.718, 7.647, -4.994], [4.718, 5.681, -4.994], [4.718, 2.55, -4.994], [4.718, 0.584, -4.994], [4.718, 0.012, -3.178], [4.718, 8.314, -3.178], [4.718, 5.109, -3.178], [4.718, 3.217, -3.178], [1.573, 0.012, -3.178], [1.573, 8.314, -3.178], [1.573, 5.109, -3.178], [1.573, 3.217, -3.178], [3.145, 7.647, -2.27], [3.145, 5.681, -2.27], [3.145, 2.55, -2.27], [3.145, 0.584, -2.27], [0.0, 7.647, -2.27], [0.0, 5.681, -2.27], [0.0, 2.55, -2.27], [0.0, 0.584, -2.27], [0.0, 0.012, -0.454], [0.0, 8.314, -0.454], [0.0, 5.109, -0.454], [0.0, 3.217, -0.454], [3.145, 0.012, -0.454], [3.145, 8.314, -0.454], [3.145, 5.109, -0.454], [3.145, 3.217, -0.454], [4.718, 7.647, 0.454], [4.718, 5.681, 0.454], [4.718, 2.55, 0.454], [4.718, 0.584, 0.454], [1.573, 7.647, 0.454], [1.573, 5.681, 0.454], [1.573, 2.55, 0.454], [1.573, 0.584, 0.454], [1.573, 0.012, 2.27], [1.573, 8.314, 2.27], [1.573, 5.109, 2.27], [1.573, 3.217, 2.27], [4.718, 0.012, 2.27], [4.718, 8.314, 2.27], [4.718, 5.109, 2.27], [4.718, 3.217, 2.27], [0.0, 7.647, 3.178], [0.0, 5.681, 3.178], [0.0, 2.55, 3.178], [0.0, 0.584, 3.178], [3.145, 7.647, 3.178], [3.145, 5.681, 3.178], [3.145, 2.55, 3.178], [3.145, 0.584, 3.178], [3.145, 0.012, 4.994], [3.145, 8.314, 4.994], [3.145, 5.109, 4.994], [3.145, 3.217, 4.994], [0.0, 0.012, 4.994], [0.0, 8.314, 4.994], [0.0, 5.109, 4.994], [0.0, 3.217, 4.994], [1.572, 7.646, 5.896], [1.572, 5.685, 5.902], [1.572, 2.553, 5.906], [1.572, 0.591, 5.892], [4.715, 7.648, 5.895], [4.714, 5.686, 5.903], [4.717, 2.555, 5.908], [4.72, 0.593, 5.894], [1.571, 10.212, 7.699], [4.721, 10.218, 7.702], [4.698, 5.11, 7.718], [1.561, 5.108, 7.718], [1.562, 8.314, 7.711], [4.697, 8.318, 7.71], [1.565, 3.218, 7.731], [4.71, 3.218, 7.735], [3.142, 0.604, 8.587], [6.275, 5.683, 8.61], [6.27, 7.643, 8.596], [0.009, 0.604, 8.605], [3.13, 7.633, 8.615], [3.124, 5.678, 8.64], [-0.005, 2.559, 8.648], [3.136, 2.566, 8.651], [3.196, 10.218, 10.374], [6.252, 8.354, 10.386], [6.208, 5.119, 10.424], [-0.018, 10.225, 10.413], [3.104, 8.336, 10.428], [3.145, 5.124, 10.485], [-0.016, 3.223, 10.49], [3.138, 3.23, 10.49], [4.69, 5.803, 11.259], [4.723, 0.581, 11.255], [1.51, 5.74, 11.291], [1.616, 0.602, 11.286], [1.514, 7.741, 11.309], [4.695, 7.725, 11.359], [4.707, 2.497, 11.429], [1.566, 2.626, 11.456], [1.829, 10.21, 12.938], [1.17, 5.663, 13.025], [4.369, 9.564, 13.304], [5.03, 6.241, 13.529], [0.855, 8.123, 13.684], [4.518, 3.38, 13.785], [-0.039, 1.296, 13.778], [1.698, 3.342, 13.875], [3.147, 7.891, 14.393], [3.292, 1.408, 14.365], [3.067, 5.182, 14.492], [6.214, 9.751, 15.313], [6.218, 3.141, 15.462], [6.292, 6.523, 15.503], [3.945, 3.124, 16.501], [3.92, 6.51, 16.388], [3.957, 10.002, 16.274], [1.492, 4.832, 16.458], [1.546, 8.239, 16.398], [1.5, 1.382, 16.326], [5.411, 4.804, 17.415], [5.375, 8.269, 17.373], [5.443, 1.414, 17.349], [2.233, 3.072, 18.198], [2.273, 6.528, 18.193], [2.282, 9.938, 18.102], [4.643, 3.056, 19.244], [4.632, 6.518, 19.179], [4.621, 9.97, 19.162], [0.773, 4.789, 19.198], [0.77, 8.263, 19.142], [0.765, 1.373, 19.186], [3.145, 4.793, 20.193], [3.145, 8.234, 20.15], [3.098, 1.425, 20.245], [6.27, 3.101, 21.05], [6.302, 6.494, 20.98], [6.272, 9.938, 20.995], [3.87, 3.139, 21.972], [3.857, 6.504, 21.986], [3.906, 9.882, 21.92], [1.481, 4.775, 21.962], [1.476, 8.248, 21.883], [1.459, 1.422, 22.037]]}}, {"contact_face": "(010)", "contact_strains_percent": [-0.2, -6.0], "area_angstrom2": 64.1, "formula": "Al36Ga40N76Pd36Si36", "electron_barrier_eV": 1.66, "hole_barrier_eV": 2.52, "interface_energy_J_per_m2": 1.22, "rough_electron_barrier_at_the_opposite_face_eV": 1.18, "k_mesh": [4, 4, 1], "largest_force_eV_per_angstrom": 0.081, "relaxation_settled": true, "thickest_mixed_layer_angstrom": 0.0, "contact_atoms": 72, "contact_atoms_over_3.6_angstrom_from_the_semiconductors": 50, "structure_from_the_learned_potential": {"lattice_angstrom": [[3.145, 5.098, 0.0], [-9.436, 5.098, 0.0], [-3.219, 2.634, 42.672]], "species": ["Si", "Pd", "Pd", "Si", "Si", "Si", "Pd", "Pd", "Pd", "Pd", "Si", "Pd", "Pd", "Si", "Si", "Si", "Si", "Ga", "Ga", "Ga", "N", "N", "Ga", "N", "N", "N", "N", "N", "N", "Al", "Al", "Al", "Al", "N", "Ga", "Ga", "N", "Ga", "N", "Ga", "N", "N", "N", "N", "Al", "N", "Al", "Al", "Al", "N", "N", "N", "N", "Ga", "Ga", "Ga", "Ga", "Al", "N", "Al", "N", "Al", "N", "Al", "N", "Ga", "N", "Ga", "N", "Ga", "N", "Ga", "N", "Al", "N", "Al", "N", "Al", "N", "Al", "N", "Ga", "N", "Ga", "N", "Ga", "N", "Ga", "N", "Al", "N", "Al", "N", "Al", "N", "Al", "N", "Ga", "N", "Ga", "N", "Ga", "N", "Ga", "N", "Al", "N", "Al", "N", "Al", "N", "Al", "N", "Ga", "N", "Ga", "N", "Ga", "N", "Ga", "N", "Al", "N", "Al", "N", "Al", "N", "Al", "N", "Ga", "N", "Ga", "N", "Ga", "N", "Ga", "N", "Al", "Al", "Al", "Al", "N", "N", "N", "N", "N", "N", "Ga", "Ga", "Ga", "N", "Ga", "N", "Al", "Al", "Al", "N", "N", "N", "Al", "N", "N", "N", "Ga", "Ga", "N", "N", "Ga", "Ga", "Si", "Si", "Si", "Pd", "Pd", "Pd", "Pd", "Pd", "Si", "Pd", "Si", "Pd", "Pd", "Si", "Si", "Si", "Si", "Pd", "Pd", "Pd", "Pd", "Si", "Si", "Si", "Si", "Pd", "Pd", "Si", "Si", "Pd", "Pd", "Si", "Si", "Pd", "Pd", "Pd", "Pd", "Si", "Si", "Si", "Si", "Pd", "Pd", "Si", "Si", "Pd", "Pd", "Si", "Si", "Pd", "Pd", "Pd", "Pd", "Si", "Si"], "cartesian_positions_angstrom": [[-5.908, 9.252, -17.315], [-3.007, 7.118, -17.156], [-0.908, 5.05, -17.103], [-3.464, 2.324, -16.89], [-0.002, 2.837, -16.78], [-5.456, 6.406, -16.727], [1.786, 5.733, -16.306], [-7.883, 6.06, -16.256], [-3.849, 4.726, -16.257], [-4.946, 8.384, -15.243], [1.902, 3.319, -15.244], [-1.771, 3.12, -15.017], [-4.848, 2.693, -14.824], [-2.289, 5.459, -14.572], [-7.852, 5.352, -14.047], [-4.892, 4.962, -14.036], [-1.309, 0.795, -13.972], [0.055, 3.528, -13.38], [-3.476, 7.659, -13.218], [-6.23, 7.706, -13.204], [-6.326, 5.638, -13.155], [-3.482, 5.587, -13.15], [-3.221, 2.417, -13.114], [0.177, 0.572, -13.102], [0.461, 5.576, -12.98], [0.012, 3.276, -11.409], [-6.304, 8.305, -11.39], [-3.198, 8.269, -11.39], [-3.155, 3.164, -11.359], [-3.173, 5.052, -11.335], [-6.271, 10.21, -11.301], [-6.31, 5.057, -11.286], [0.092, 5.14, -11.203], [-1.583, 5.668, -10.485], [-7.887, 7.639, -10.48], [-1.528, 2.564, -10.466], [-4.735, 5.644, -10.441], [-1.609, 7.623, -10.452], [-7.852, 5.674, -10.428], [-4.75, 7.613, -10.422], [1.65, 5.71, -10.355], [1.571, 3.204, -8.658], [-4.73, 3.195, -8.652], [-1.567, 3.22, -8.652], [-1.575, 5.105, -8.617], [-4.729, 8.302, -8.638], [-4.723, 5.087, -8.603], [-7.862, 5.102, -8.595], [1.598, 5.101, -8.569], [-3.149, 5.674, -7.728], [-0.002, 5.68, -7.725], [-6.288, 5.673, -7.715], [0.015, 0.584, -7.693], [-3.141, 2.546, -7.729], [0.001, 2.55, -7.717], [-6.301, 7.636, -7.714], [-3.153, 7.638, -7.712], [-3.145, 5.104, -5.893], [-3.146, 3.21, -5.92], [-0.001, 5.108, -5.892], [0.0, 3.215, -5.912], [-6.29, 5.105, -5.888], [-3.146, 8.308, -5.912], [0.004, 0.007, -5.88], [-6.293, 8.308, -5.911], [-4.718, 2.55, -4.994], [-1.573, 5.681, -4.994], [-1.573, 2.55, -4.994], [1.573, 5.681, -4.994], [-4.718, 7.647, -4.994], [-4.718, 5.681, -4.994], [1.573, 2.55, -4.994], [-7.864, 5.681, -4.994], [-1.573, 5.109, -3.178], [-1.573, 3.217, -3.178], [1.573, 5.109, -3.178], [1.573, 3.217, -3.178], [-4.718, 5.109, -3.178], [-4.718, 3.217, -3.178], [-7.864, 5.109, -3.178], [-4.718, 8.314, -3.178], [-3.145, 2.55, -2.27], [0.0, 5.681, -2.27], [0.0, 2.55, -2.27], [0.0, 0.584, -2.27], [-3.145, 7.647, -2.27], [-3.145, 5.681, -2.27], [-6.291, 7.647, -2.27], [-6.291, 5.681, -2.27], [0.0, 5.109, -0.454], [0.0, 3.217, -0.454], [0.0, 0.012, -0.454], [-6.291, 8.314, -0.454], [-3.145, 5.109, -0.454], [-3.145, 3.217, -0.454], [-6.291, 5.109, -0.454], [-3.145, 8.314, -0.454], [-1.573, 2.55, 0.454], [1.573, 5.681, 0.454], [1.573, 2.55, 0.454], [-7.864, 5.681, 0.454], [-4.718, 2.55, 0.454], [-1.573, 5.681, 0.454], [-4.718, 7.647, 0.454], [-4.718, 5.681, 0.454], [1.573, 5.109, 2.27], [1.573, 3.217, 2.27], [-7.864, 5.109, 2.27], [-4.718, 8.314, 2.27], [-1.573, 5.109, 2.27], [-1.573, 3.217, 2.27], [-4.718, 5.109, 2.27], [-4.718, 3.217, 2.27], [0.0, 2.55, 3.178], [0.0, 0.584, 3.178], [-6.291, 7.647, 3.178], [-6.291, 5.681, 3.178], [-3.145, 2.55, 3.178], [0.0, 5.681, 3.178], [-3.145, 7.647, 3.178], [-3.145, 5.681, 3.178], [0.0, 0.012, 4.994], [-6.291, 8.314, 4.994], [-6.291, 5.109, 4.994], [-3.145, 8.314, 4.994], [0.0, 5.109, 4.994], [0.0, 3.217, 4.994], [-3.145, 5.109, 4.994], [-3.145, 3.217, 4.994], [1.575, 2.553, 5.895], [-7.866, 5.688, 5.893], [-4.719, 7.649, 5.893], [-4.71, 5.686, 5.901], [-1.575, 2.554, 5.894], [1.564, 5.685, 5.906], [-4.717, 2.549, 5.891], [-1.571, 5.682, 5.921], [-7.868, 5.113, 7.687], [-4.699, 5.104, 7.696], [1.555, 5.108, 7.704], [-1.563, 5.112, 7.73], [-4.717, 3.212, 7.723], [-1.578, 3.221, 7.731], [-4.72, 8.316, 7.727], [1.575, 3.214, 7.737], [-6.275, 5.686, 8.557], [-0.028, 0.584, 8.585], [-0.005, 2.544, 8.6], [-3.148, 7.634, 8.608], [-3.155, 2.563, 8.625], [-3.131, 5.673, 8.658], [-6.278, 7.641, 8.631], [0.004, 5.698, 8.677], [-6.322, 5.087, 10.325], [-6.275, 10.195, 10.373], [-3.138, 5.132, 10.47], [-3.156, 8.293, 10.427], [-0.012, 3.262, 10.438], [-3.167, 3.234, 10.478], [0.03, 5.134, 10.482], [-6.283, 8.327, 10.507], [-7.864, 5.735, 11.058], [-4.773, 5.704, 11.263], [-7.881, 7.606, 11.262], [-1.587, 2.62, 11.352], [1.625, 5.694, 11.382], [-1.53, 5.74, 11.444], [-4.757, 2.643, 11.47], [-4.719, 7.726, 11.496], [-5.078, 5.15, 12.907], [-0.974, 0.64, 13.106], [-1.437, 5.24, 13.185], [-7.977, 6.008, 13.26], [-3.231, 8.317, 13.496], [-3.274, 3.767, 13.563], [-0.518, 2.998, 13.543], [-5.549, 6.943, 14.304], [1.544, 2.746, 14.827], [0.63, 5.063, 14.84], [-3.518, 5.796, 14.894], [-1.415, 6.92, 15.044], [-6.107, 9.532, 15.128], [-2.13, 2.293, 15.116], [-6.886, 4.887, 15.158], [-0.967, 0.715, 16.747], [-5.711, 3.305, 16.597], [-7.991, 6.352, 16.884], [-3.272, 3.847, 16.64], [-0.502, 3.165, 16.725], [-5.223, 5.752, 16.882], [-5.994, 7.952, 16.868], [-1.273, 5.374, 16.796], [1.397, 2.953, 18.563], [-3.329, 5.467, 18.489], [-4.062, 7.723, 18.507], [0.628, 5.171, 18.527], [-6.78, 5.014, 18.632], [-2.101, 2.513, 18.492], [-6.067, 9.622, 18.66], [-1.346, 7.083, 18.54], [-0.94, 0.832, 20.333], [-5.659, 3.334, 20.336], [-7.962, 6.414, 20.373], [-3.25, 3.86, 20.301], [-0.516, 3.23, 20.286], [-5.213, 5.772, 20.397], [-5.973, 7.984, 20.403], [-1.282, 5.471, 20.348], [1.379, 2.954, 22.175], [-3.292, 5.486, 22.139], [-4.071, 7.731, 22.156], [0.643, 5.198, 22.025], [-6.807, 5.035, 22.149], [-2.06, 2.546, 22.13], [-6.072, 9.638, 22.167], [-1.334, 7.118, 22.165], [-1.016, 0.902, 23.895], [-5.618, 3.309, 23.968], [-7.914, 6.388, 23.908], [-3.174, 3.897, 23.969], [-0.399, 3.27, 23.844], [-5.228, 5.735, 23.821], [-6.03, 7.985, 23.967], [-1.129, 5.479, 23.983]]}, "structure_relaxed_in_r2scan": {"lattice_angstrom": [[3.145, 5.098, 0.0], [-9.436, 5.098, 0.0], [-3.196, 2.602, 42.744]], "species": ["Si", "Pd", "Pd", "Si", "Si", "Si", "Pd", "Pd", "Pd", "Pd", "Si", "Pd", "Pd", "Si", "Si", "Si", "Si", "Ga", "Ga", "Ga", "N", "N", "Ga", "N", "N", "N", "N", "N", "N", "Al", "Al", "Al", "Al", "N", "Ga", "Ga", "N", "Ga", "N", "Ga", "N", "N", "N", "N", "Al", "N", "Al", "Al", "Al", "N", "N", "N", "N", "Ga", "Ga", "Ga", "Ga", "Al", "N", "Al", "N", "Al", "N", "Al", "N", "Ga", "N", "Ga", "N", "Ga", "N", "Ga", "N", "Al", "N", "Al", "N", "Al", "N", "Al", "N", "Ga", "N", "Ga", "N", "Ga", "N", "Ga", "N", "Al", "N", "Al", "N", "Al", "N", "Al", "N", "Ga", "N", "Ga", "N", "Ga", "N", "Ga", "N", "Al", "N", "Al", "N", "Al", "N", "Al", "N", "Ga", "N", "Ga", "N", "Ga", "N", "Ga", "N", "Al", "N", "Al", "N", "Al", "N", "Al", "N", "Ga", "N", "Ga", "N", "Ga", "N", "Ga", "N", "Al", "Al", "Al", "Al", "N", "N", "N", "N", "N", "N", "Ga", "Ga", "Ga", "N", "Ga", "N", "Al", "Al", "Al", "N", "N", "N", "Al", "N", "N", "N", "Ga", "Ga", "N", "N", "Ga", "Ga", "Si", "Si", "Si", "Pd", "Pd", "Pd", "Pd", "Pd", "Si", "Pd", "Si", "Pd", "Pd", "Si", "Si", "Si", "Si", "Pd", "Pd", "Pd", "Pd", "Si", "Si", "Si", "Si", "Pd", "Pd", "Si", "Si", "Pd", "Pd", "Si", "Si", "Pd", "Pd", "Pd", "Pd", "Si", "Si", "Si", "Si", "Pd", "Pd", "Si", "Si", "Pd", "Pd", "Si", "Si", "Pd", "Pd", "Pd", "Pd", "Si", "Si"], "cartesian_positions_angstrom": [[-5.959, 9.356, -17.309], [-3.076, 7.162, -17.17], [-0.962, 5.106, -17.036], [-3.534, 2.383, -16.961], [-0.065, 2.886, -16.789], [-5.472, 6.479, -16.836], [1.762, 5.698, -16.277], [-7.894, 6.165, -16.269], [-3.952, 4.781, -16.228], [-4.964, 8.446, -15.277], [1.86, 3.354, -15.186], [-1.793, 3.12, -15.026], [-4.828, 2.64, -14.851], [-2.33, 5.436, -14.578], [-7.849, 5.4, -14.084], [-4.897, 4.922, -14.037], [-1.301, 0.857, -13.967], [0.025, 3.594, -13.408], [-3.474, 7.66, -13.249], [-6.183, 7.722, -13.244], [-6.327, 5.657, -13.156], [-3.49, 5.568, -13.129], [-3.219, 2.436, -13.119], [0.192, 0.602, -13.1], [0.483, 5.611, -12.946], [0.011, 3.288, -11.39], [-6.292, 8.309, -11.392], [-3.19, 8.279, -11.379], [-3.153, 3.166, -11.328], [-3.171, 5.051, -11.335], [-6.264, 10.216, -11.322], [-6.307, 5.07, -11.306], [0.102, 5.149, -11.198], [-1.58, 5.676, -10.467], [-7.88, 7.65, -10.505], [-1.521, 2.568, -10.47], [-4.733, 5.656, -10.427], [-1.612, 7.631, -10.461], [-7.846, 5.685, -10.419], [-4.743, 7.623, -10.439], [1.664, 5.715, -10.338], [1.576, 3.204, -8.65], [-4.728, 3.197, -8.635], [-1.563, 3.221, -8.635], [-1.574, 5.108, -8.625], [-4.726, 8.305, -8.629], [-4.724, 5.092, -8.612], [-7.86, 5.108, -8.609], [1.604, 5.102, -8.575], [-3.148, 5.677, -7.719], [0.002, 5.682, -7.718], [-6.287, 5.676, -7.708], [0.021, 0.587, -7.684], [-3.138, 2.548, -7.734], [0.006, 2.551, -7.724], [-6.298, 7.638, -7.722], [-3.152, 7.64, -7.717], [-3.145, 5.104, -5.901], [-3.146, 3.209, -5.91], [-0.002, 5.108, -5.9], [0.001, 3.214, -5.904], [-6.291, 5.105, -5.896], [-3.146, 8.307, -5.902], [0.005, 0.006, -5.887], [-6.292, 8.306, -5.903], [-4.718, 2.55, -4.994], [-1.573, 5.681, -4.994], [-1.573, 2.55, -4.994], [1.573, 5.681, -4.994], [-4.718, 7.647, -4.994], [-4.718, 5.681, -4.994], [1.573, 2.55, -4.994], [-7.864, 5.681, -4.994], [-1.573, 5.109, -3.178], [-1.573, 3.217, -3.178], [1.573, 5.109, -3.178], [1.573, 3.217, -3.178], [-4.718, 5.109, -3.178], [-4.718, 3.217, -3.178], [-7.864, 5.109, -3.178], [-4.718, 8.314, -3.178], [-3.145, 2.55, -2.27], [0.0, 5.681, -2.27], [0.0, 2.55, -2.27], [0.0, 0.584, -2.27], [-3.145, 7.647, -2.27], [-3.145, 5.681, -2.27], [-6.291, 7.647, -2.27], [-6.291, 5.681, -2.27], [0.0, 5.109, -0.454], [0.0, 3.217, -0.454], [0.0, 0.012, -0.454], [-6.291, 8.314, -0.454], [-3.145, 5.109, -0.454], [-3.145, 3.217, -0.454], [-6.291, 5.109, -0.454], [-3.145, 8.314, -0.454], [-1.573, 2.55, 0.454], [1.573, 5.681, 0.454], [1.573, 2.55, 0.454], [-7.864, 5.681, 0.454], [-4.718, 2.55, 0.454], [-1.573, 5.681, 0.454], [-4.718, 7.647, 0.454], [-4.718, 5.681, 0.454], [1.573, 5.109, 2.27], [1.573, 3.217, 2.27], [-7.864, 5.109, 2.27], [-4.718, 8.314, 2.27], [-1.573, 5.109, 2.27], [-1.573, 3.217, 2.27], [-4.718, 5.109, 2.27], [-4.718, 3.217, 2.27], [0.0, 2.55, 3.178], [0.0, 0.584, 3.178], [-6.291, 7.647, 3.178], [-6.291, 5.681, 3.178], [-3.145, 2.55, 3.178], [0.0, 5.681, 3.178], [-3.145, 7.647, 3.178], [-3.145, 5.681, 3.178], [0.0, 0.012, 4.994], [-6.291, 8.314, 4.994], [-6.291, 5.109, 4.994], [-3.145, 8.314, 4.994], [0.0, 5.109, 4.994], [0.0, 3.217, 4.994], [-3.145, 5.109, 4.994], [-3.145, 3.217, 4.994], [1.576, 2.551, 5.908], [-7.865, 5.688, 5.878], [-4.718, 7.648, 5.908], [-4.707, 5.687, 5.885], [-1.575, 2.552, 5.906], [1.564, 5.686, 5.889], [-4.717, 2.547, 5.904], [-1.57, 5.683, 5.907], [-7.863, 5.112, 7.689], [-4.69, 5.101, 7.696], [1.556, 5.104, 7.702], [-1.561, 5.111, 7.732], [-4.712, 3.207, 7.715], [-1.575, 3.218, 7.721], [-4.712, 8.312, 7.723], [1.583, 3.208, 7.73], [-6.264, 5.686, 8.528], [-0.026, 0.587, 8.552], [-0.002, 2.543, 8.614], [-3.141, 7.631, 8.636], [-3.151, 2.56, 8.644], [-3.125, 5.671, 8.643], [-6.268, 7.636, 8.656], [0.006, 5.696, 8.656], [-6.305, 5.079, 10.312], [-6.275, 10.197, 10.358], [-3.131, 5.126, 10.477], [-3.14, 8.29, 10.43], [-0.006, 3.267, 10.42], [-3.159, 3.229, 10.467], [0.035, 5.138, 10.484], [-6.269, 8.332, 10.499], [-7.855, 5.754, 10.967], [-4.766, 5.714, 11.226], [-7.872, 7.607, 11.262], [-1.58, 2.625, 11.374], [1.639, 5.71, 11.341], [-1.525, 5.729, 11.435], [-4.75, 2.641, 11.53], [-4.707, 7.752, 11.561], [-5.08, 5.25, 12.891], [-0.95, 0.618, 13.076], [-1.444, 5.212, 13.179], [-7.908, 5.974, 13.186], [-3.195, 8.461, 13.519], [-3.318, 3.798, 13.54], [-0.512, 2.962, 13.557], [-5.501, 7.045, 14.22], [1.566, 2.743, 14.836], [0.587, 5.098, 14.785], [-3.531, 5.815, 14.901], [-1.458, 6.958, 15.027], [-6.146, 9.582, 15.092], [-2.177, 2.312, 15.104], [-6.926, 5.016, 15.158], [-1.005, 0.7, 16.757], [-5.737, 3.347, 16.595], [-8.024, 6.394, 16.898], [-3.288, 3.894, 16.618], [-0.56, 3.17, 16.68], [-5.274, 5.79, 16.854], [-5.992, 8.009, 16.829], [-1.251, 5.408, 16.79], [1.336, 2.99, 18.569], [-3.403, 5.492, 18.482], [-4.079, 7.772, 18.51], [0.602, 5.214, 18.576], [-6.805, 5.061, 18.632], [-2.12, 2.561, 18.506], [-6.118, 9.626, 18.66], [-1.384, 7.093, 18.52], [-0.953, 0.829, 20.375], [-5.677, 3.331, 20.353], [-7.983, 6.441, 20.358], [-3.27, 3.9, 20.3], [-0.55, 3.236, 20.328], [-5.253, 5.782, 20.421], [-5.964, 8.015, 20.426], [-1.286, 5.499, 20.36], [1.35, 2.949, 22.202], [-3.347, 5.489, 22.178], [-4.085, 7.766, 22.185], [0.629, 5.216, 22.084], [-6.851, 5.086, 22.178], [-2.118, 2.588, 22.162], [-6.092, 9.648, 22.203], [-1.374, 7.117, 22.182], [-1.0, 0.885, 23.912], [-5.629, 3.291, 24.065], [-7.936, 6.414, 23.999], [-3.211, 3.936, 24.048], [-0.459, 3.258, 23.875], [-5.26, 5.752, 23.846], [-6.043, 7.997, 24.009], [-1.105, 5.507, 24.0]]}}, {"contact_face": "(100)", "contact_strains_percent": [4.7, -3.5], "area_angstrom2": 64.1, "formula": "Al36Ga35N72Pd31Si35", "electron_barrier_eV": 1.18, "hole_barrier_eV": 3.0, "interface_energy_J_per_m2": 1.62, "rough_electron_barrier_at_the_opposite_face_eV": 1.03, "k_mesh": [4, 4, 1], "largest_force_eV_per_angstrom": 0.112, "relaxation_settled": true, "thickest_mixed_layer_angstrom": 0.2, "contact_atoms": 66, "contact_atoms_over_3.6_angstrom_from_the_semiconductors": 45, "structure_from_the_learned_potential": {"lattice_angstrom": [[3.145, 5.098, 0.0], [-9.436, 5.098, 0.0], [1.977, -3.494, 40.239]], "species": ["Si", "Si", "Si", "Pd", "Pd", "Pd", "Pd", "Pd", "Pd", "Si", "Pd", "Si", "Si", "Si", "Si", "Al", "N", "Al", "N", "N", "N", "Al", "Al", "N", "Ga", "N", "N", "Ga", "Ga", "Ga", "N", "Al", "N", "N", "N", "Al", "Al", "N", "Al", "N", "N", "N", "N", "Ga", "Ga", "Ga", "Ga", "Al", "N", "Al", "N", "Al", "N", "Al", "N", "Ga", "N", "Ga", "N", "Ga", "N", "Ga", "N", "Al", "N", "Al", "N", "Al", "N", "Al", "N", "Ga", "N", "Ga", "N", "Ga", "N", "Ga", "N", "Al", "N", "Al", "N", "Al", "N", "Al", "N", "Ga", "N", "Ga", "N", "Ga", "N", "Ga", "N", "Al", "N", "Al", "N", "Al", "N", "Al", "N", "Ga", "N", "Ga", "N", "Ga", "N", "Ga", "N", "Al", "N", "Al", "N", "Al", "N", "Al", "N", "Ga", "N", "Ga", "N", "Ga", "N", "Ga", "N", "Al", "Al", "Al", "Al", "N", "N", "N", "N", "Ga", "N", "N", "N", "Ga", "N", "Ga", "Ga", "Al", "Al", "Al", "N", "Al", "N", "N", "N", "N", "Si", "N", "N", "N", "Ga", "Ga", "Ga", "Si", "Si", "Si", "Si", "Pd", "Si", "Pd", "Pd", "Pd", "Pd", "Pd", "Si", "Si", "Si", "Si", "Si", "Si", "Pd", "Pd", "Pd", "Pd", "Pd", "Pd", "Si", "Si", "Si", "Si", "Si", "Si", "Pd", "Pd", "Pd", "Pd", "Pd", "Pd", "Si", "Si", "Si", "Si", "Si", "Si", "Pd", "Pd", "Pd", "Pd", "Pd", "Pd", "Si", "Si", "Si"], "cartesian_positions_angstrom": [[-7.162, 5.635, -15.847], [-0.941, 2.082, -15.535], [-4.098, 4.014, -15.348], [-5.385, 8.779, -14.84], [1.494, 2.612, -14.714], [-1.811, 7.051, -14.454], [-1.855, 4.162, -14.45], [-4.292, 6.016, -13.837], [0.632, 5.359, -13.899], [-0.086, 0.71, -13.697], [-7.013, 5.422, -13.497], [-3.036, 2.523, -13.172], [-3.365, 8.178, -13.099], [-0.152, 3.14, -13.083], [-6.127, 7.518, -12.986], [-3.183, 5.104, -11.497], [-3.168, 3.161, -11.488], [0.055, 5.169, -11.374], [-6.279, 8.281, -11.388], [-3.161, 8.306, -11.319], [-0.003, 3.258, -11.336], [-6.256, 10.206, -11.308], [-6.286, 5.101, -11.202], [-1.591, 5.658, -10.555], [-1.575, 7.606, -10.482], [-4.68, 5.652, -10.416], [1.597, 5.692, -10.425], [-1.584, 2.55, -10.45], [-7.87, 7.633, -10.427], [-4.707, 7.602, -10.389], [-7.871, 5.686, -10.356], [-1.579, 5.105, -8.655], [-4.715, 3.182, -8.676], [-1.583, 3.216, -8.665], [1.577, 3.217, -8.643], [-4.698, 5.074, -8.589], [1.576, 5.107, -8.594], [-4.724, 8.303, -8.62], [-7.87, 5.097, -8.548], [-0.013, 5.676, -7.746], [-3.132, 5.671, -7.731], [-6.276, 5.666, -7.712], [-0.01, 0.589, -7.7], [-0.006, 2.554, -7.716], [-3.146, 2.54, -7.72], [-3.138, 7.632, -7.711], [-6.296, 7.631, -7.699], [-3.14, 5.104, -5.891], [-3.147, 3.21, -5.923], [-0.004, 5.109, -5.896], [-0.002, 3.217, -5.919], [-6.287, 5.101, -5.879], [-3.143, 8.306, -5.918], [-0.003, 0.009, -5.877], [-6.292, 8.311, -5.91], [-4.718, 2.55, -4.994], [-1.573, 5.681, -4.994], [-1.573, 2.55, -4.994], [1.573, 5.681, -4.994], [-4.718, 7.647, -4.994], [-4.718, 5.681, -4.994], [1.573, 2.55, -4.994], [-7.864, 5.681, -4.994], [-1.573, 5.109, -3.178], [-1.573, 3.217, -3.178], [1.573, 5.109, -3.178], [1.573, 3.217, -3.178], [-4.718, 5.109, -3.178], [-4.718, 3.217, -3.178], [-7.864, 5.109, -3.178], [-4.718, 8.314, -3.178], [-3.145, 2.55, -2.27], [0.0, 5.681, -2.27], [0.0, 2.55, -2.27], [0.0, 0.584, -2.27], [-3.145, 7.647, -2.27], [-3.145, 5.681, -2.27], [-6.291, 7.647, -2.27], [-6.291, 5.681, -2.27], [0.0, 5.109, -0.454], [0.0, 3.217, -0.454], [0.0, 0.012, -0.454], [-6.291, 8.314, -0.454], [-3.145, 5.109, -0.454], [-3.145, 3.217, -0.454], [-6.291, 5.109, -0.454], [-3.145, 8.314, -0.454], [-1.573, 2.55, 0.454], [1.573, 5.681, 0.454], [1.573, 2.55, 0.454], [-7.864, 5.681, 0.454], [-4.718, 2.55, 0.454], [-1.573, 5.681, 0.454], [-4.718, 7.647, 0.454], [-4.718, 5.681, 0.454], [1.573, 5.109, 2.27], [1.573, 3.217, 2.27], [-7.864, 5.109, 2.27], [-4.718, 8.314, 2.27], [-1.573, 5.109, 2.27], [-1.573, 3.217, 2.27], [-4.718, 5.109, 2.27], [-4.718, 3.217, 2.27], [0.0, 2.55, 3.178], [0.0, 0.584, 3.178], [-6.291, 7.647, 3.178], [-6.291, 5.681, 3.178], [-3.145, 2.55, 3.178], [0.0, 5.681, 3.178], [-3.145, 7.647, 3.178], [-3.145, 5.681, 3.178], [0.0, 0.012, 4.994], [-6.291, 8.314, 4.994], [-6.291, 5.109, 4.994], [-3.145, 8.314, 4.994], [0.0, 5.109, 4.994], [0.0, 3.217, 4.994], [-3.145, 5.109, 4.994], [-3.145, 3.217, 4.994], [1.572, 2.556, 5.894], [-7.866, 5.688, 5.91], [-4.721, 7.647, 5.878], [-4.719, 5.685, 5.908], [-1.573, 2.552, 5.896], [1.576, 5.683, 5.913], [-4.715, 2.551, 5.887], [-1.574, 5.685, 5.908], [-7.874, 5.104, 7.699], [-4.715, 5.104, 7.698], [-1.564, 5.106, 7.702], [1.577, 5.111, 7.71], [-4.728, 8.31, 7.715], [-4.719, 3.217, 7.728], [-1.568, 3.214, 7.734], [1.576, 3.214, 7.744], [-3.149, 7.627, 8.565], [0.006, 5.7, 8.609], [-6.298, 5.676, 8.612], [-3.144, 5.679, 8.624], [-6.289, 7.641, 8.608], [0.004, 0.565, 8.658], [-0.001, 2.541, 8.633], [-3.145, 2.565, 8.634], [-6.329, 5.093, 10.378], [0.028, 5.125, 10.384], [-3.13, 5.128, 10.424], [-3.26, 8.26, 10.432], [-6.28, 10.219, 10.465], [0.033, 3.237, 10.441], [-3.18, 3.258, 10.467], [-6.176, 8.275, 10.525], [-4.757, 5.814, 11.254], [-4.706, 7.653, 11.28], [-1.543, 5.716, 11.29], [1.578, 5.742, 11.308], [-7.841, 5.694, 11.348], [-1.565, 2.709, 11.442], [-7.853, 7.707, 11.467], [-4.745, 2.629, 11.449], [-7.62, 5.081, 13.044], [-5.021, 5.314, 13.06], [-1.215, 5.567, 13.064], [1.292, 5.721, 13.092], [-4.123, 7.876, 13.485], [0.929, 3.223, 13.701], [-4.524, 3.008, 13.864], [-1.457, 3.171, 13.911], [-6.507, 6.801, 14.592], [-3.144, 5.408, 14.57], [0.139, 0.863, 14.577], [2.199, 3.919, 15.519], [-4.306, 7.174, 15.759], [-1.162, 4.912, 15.858], [-7.432, 5.561, 16.389], [-1.113, 2.321, 16.253], [-4.231, 3.808, 16.265], [-6.136, 7.559, 17.349], [0.415, 4.045, 17.418], [-2.951, 5.789, 17.352], [-0.24, 0.223, 17.362], [-3.303, 1.753, 17.225], [-6.516, 3.553, 17.364], [1.102, 2.002, 18.348], [-2.043, 3.692, 18.233], [-5.221, 5.45, 18.267], [-5.211, 8.871, 19.176], [1.114, 5.456, 19.222], [-2.016, 7.155, 19.116], [-6.511, 6.921, 20.106], [-0.203, 3.514, 20.136], [-3.328, 5.216, 20.059], [0.226, 0.71, 20.176], [-2.906, 2.397, 20.122], [-6.045, 4.089, 20.122], [2.056, 3.885, 21.136], [-1.008, 5.581, 21.063], [-4.221, 7.248, 21.038], [-7.415, 5.613, 21.953], [-0.998, 2.21, 22.011], [-4.221, 3.837, 21.889], [-6.126, 7.493, 22.883], [0.212, 4.154, 22.971], [-2.815, 5.753, 22.735], [-0.227, 0.134, 22.979], [-3.246, 1.85, 22.957], [-6.588, 3.524, 22.843], [1.084, 2.068, 23.952], [-1.98, 3.696, 24.065], [-5.14, 5.448, 23.66]]}, "structure_relaxed_in_r2scan": {"lattice_angstrom": [[3.145, 5.098, 0.0], [-9.436, 5.098, 0.0], [2.086, -3.471, 40.24]], "species": ["Si", "Si", "Si", "Pd", "Pd", "Pd", "Pd", "Pd", "Pd", "Si", "Pd", "Si", "Si", "Si", "Si", "Al", "N", "Al", "N", "N", "N", "Al", "Al", "N", "Ga", "N", "N", "Ga", "Ga", "Ga", "N", "Al", "N", "N", "N", "Al", "Al", "N", "Al", "N", "N", "N", "N", "Ga", "Ga", "Ga", "Ga", "Al", "N", "Al", "N", "Al", "N", "Al", "N", "Ga", "N", "Ga", "N", "Ga", "N", "Ga", "N", "Al", "N", "Al", "N", "Al", "N", "Al", "N", "Ga", "N", "Ga", "N", "Ga", "N", "Ga", "N", "Al", "N", "Al", "N", "Al", "N", "Al", "N", "Ga", "N", "Ga", "N", "Ga", "N", "Ga", "N", "Al", "N", "Al", "N", "Al", "N", "Al", "N", "Ga", "N", "Ga", "N", "Ga", "N", "Ga", "N", "Al", "N", "Al", "N", "Al", "N", "Al", "N", "Ga", "N", "Ga", "N", "Ga", "N", "Ga", "N", "Al", "Al", "Al", "Al", "N", "N", "N", "N", "Ga", "N", "N", "N", "Ga", "N", "Ga", "Ga", "Al", "Al", "Al", "N", "Al", "N", "N", "N", "N", "Si", "N", "N", "N", "Ga", "Ga", "Ga", "Si", "Si", "Si", "Si", "Pd", "Si", "Pd", "Pd", "Pd", "Pd", "Pd", "Si", "Si", "Si", "Si", "Si", "Si", "Pd", "Pd", "Pd", "Pd", "Pd", "Pd", "Si", "Si", "Si", "Si", "Si", "Si", "Pd", "Pd", "Pd", "Pd", "Pd", "Pd", "Si", "Si", "Si", "Si", "Si", "Si", "Pd", "Pd", "Pd", "Pd", "Pd", "Pd", "Si", "Si", "Si"], "cartesian_positions_angstrom": [[-7.236, 5.618, -15.918], [-1.022, 2.118, -15.475], [-4.157, 4.144, -15.444], [-5.432, 8.79, -14.824], [1.435, 2.567, -14.661], [-1.796, 7.184, -14.496], [-1.876, 4.219, -14.445], [-4.195, 6.044, -13.77], [0.707, 5.471, -13.94], [0.015, 0.647, -13.692], [-6.896, 5.374, -13.568], [-3.069, 2.595, -13.194], [-3.354, 8.168, -13.052], [-0.105, 3.347, -13.128], [-6.071, 7.482, -12.996], [-3.2, 5.152, -11.547], [-3.163, 3.176, -11.466], [0.064, 5.22, -11.392], [-6.265, 8.272, -11.384], [-3.153, 8.346, -11.262], [-0.009, 3.284, -11.353], [-6.253, 10.221, -11.338], [-6.293, 5.142, -11.235], [-1.587, 5.679, -10.535], [-1.569, 7.624, -10.479], [-4.69, 5.671, -10.377], [1.603, 5.708, -10.405], [-1.578, 2.566, -10.477], [-7.873, 7.641, -10.467], [-4.7, 7.611, -10.385], [-7.881, 5.703, -10.338], [-1.581, 5.115, -8.684], [-4.71, 3.189, -8.643], [-1.58, 3.22, -8.66], [1.576, 3.219, -8.644], [-4.703, 5.084, -8.601], [1.575, 5.113, -8.615], [-4.726, 8.311, -8.592], [-7.872, 5.108, -8.566], [-0.012, 5.679, -7.734], [-3.13, 5.675, -7.716], [-6.282, 5.673, -7.692], [-0.012, 0.594, -7.687], [-0.005, 2.557, -7.734], [-3.14, 2.542, -7.73], [-3.137, 7.635, -7.717], [-6.301, 7.635, -7.71], [-3.139, 5.104, -5.905], [-3.144, 3.208, -5.908], [-0.005, 5.109, -5.912], [-0.001, 3.214, -5.91], [-6.288, 5.102, -5.89], [-3.143, 8.305, -5.9], [-0.004, 0.011, -5.89], [-6.294, 8.31, -5.897], [-4.718, 2.55, -4.994], [-1.573, 5.681, -4.994], [-1.573, 2.55, -4.994], [1.573, 5.681, -4.994], [-4.718, 7.647, -4.994], [-4.718, 5.681, -4.994], [1.573, 2.55, -4.994], [-7.864, 5.681, -4.994], [-1.573, 5.109, -3.178], [-1.573, 3.217, -3.178], [1.573, 5.109, -3.178], [1.573, 3.217, -3.178], [-4.718, 5.109, -3.178], [-4.718, 3.217, -3.178], [-7.864, 5.109, -3.178], [-4.718, 8.314, -3.178], [-3.145, 2.55, -2.27], [0.0, 5.681, -2.27], [0.0, 2.55, -2.27], [0.0, 0.584, -2.27], [-3.145, 7.647, -2.27], [-3.145, 5.681, -2.27], [-6.291, 7.647, -2.27], [-6.291, 5.681, -2.27], [0.0, 5.109, -0.454], [0.0, 3.217, -0.454], [0.0, 0.012, -0.454], [-6.291, 8.314, -0.454], [-3.145, 5.109, -0.454], [-3.145, 3.217, -0.454], [-6.291, 5.109, -0.454], [-3.145, 8.314, -0.454], [-1.573, 2.55, 0.454], [1.573, 5.681, 0.454], [1.573, 2.55, 0.454], [-7.864, 5.681, 0.454], [-4.718, 2.55, 0.454], [-1.573, 5.681, 0.454], [-4.718, 7.647, 0.454], [-4.718, 5.681, 0.454], [1.573, 5.109, 2.27], [1.573, 3.217, 2.27], [-7.864, 5.109, 2.27], [-4.718, 8.314, 2.27], [-1.573, 5.109, 2.27], [-1.573, 3.217, 2.27], [-4.718, 5.109, 2.27], [-4.718, 3.217, 2.27], [0.0, 2.55, 3.178], [0.0, 0.584, 3.178], [-6.291, 7.647, 3.178], [-6.291, 5.681, 3.178], [-3.145, 2.55, 3.178], [0.0, 5.681, 3.178], [-3.145, 7.647, 3.178], [-3.145, 5.681, 3.178], [0.0, 0.012, 4.994], [-6.291, 8.314, 4.994], [-6.291, 5.109, 4.994], [-3.145, 8.314, 4.994], [0.0, 5.109, 4.994], [0.0, 3.217, 4.994], [-3.145, 5.109, 4.994], [-3.145, 3.217, 4.994], [1.574, 2.554, 5.91], [-7.866, 5.687, 5.895], [-4.721, 7.646, 5.896], [-4.718, 5.685, 5.893], [-1.572, 2.55, 5.911], [1.576, 5.683, 5.898], [-4.715, 2.549, 5.903], [-1.574, 5.685, 5.894], [-7.875, 5.103, 7.706], [-4.715, 5.105, 7.707], [-1.565, 5.107, 7.712], [1.579, 5.11, 7.719], [-4.727, 8.306, 7.708], [-4.719, 3.215, 7.718], [-1.565, 3.212, 7.723], [1.583, 3.209, 7.733], [-3.148, 7.628, 8.593], [0.007, 5.704, 8.59], [-6.298, 5.678, 8.594], [-3.144, 5.681, 8.608], [-6.285, 7.644, 8.642], [0.006, 0.568, 8.643], [0.003, 2.541, 8.651], [-3.142, 2.567, 8.655], [-6.329, 5.091, 10.383], [0.032, 5.132, 10.39], [-3.137, 5.131, 10.441], [-3.262, 8.258, 10.421], [-6.276, 10.225, 10.483], [0.047, 3.246, 10.424], [-3.176, 3.262, 10.452], [-6.172, 8.28, 10.513], [-4.768, 5.799, 11.239], [-4.704, 7.653, 11.332], [-1.543, 5.728, 11.264], [1.58, 5.76, 11.284], [-7.835, 5.717, 11.322], [-1.552, 2.724, 11.458], [-7.844, 7.719, 11.486], [-4.744, 2.642, 11.471], [-7.607, 5.117, 13.048], [-5.064, 5.232, 13.069], [-1.222, 5.551, 13.059], [1.307, 5.683, 13.092], [-4.126, 7.946, 13.518], [0.898, 3.223, 13.707], [-4.463, 2.891, 13.879], [-1.483, 3.178, 13.886], [-6.522, 6.848, 14.568], [-3.196, 5.403, 14.526], [0.113, 0.868, 14.568], [2.159, 3.954, 15.53], [-4.3, 7.21, 15.743], [-1.192, 4.994, 15.866], [-7.422, 5.589, 16.38], [-1.126, 2.361, 16.233], [-4.252, 3.821, 16.238], [-6.146, 7.572, 17.344], [0.407, 4.086, 17.377], [-3.012, 5.797, 17.327], [-0.208, 0.259, 17.373], [-3.316, 1.795, 17.205], [-6.496, 3.59, 17.349], [1.095, 2.054, 18.377], [-2.049, 3.725, 18.23], [-5.248, 5.488, 18.305], [-5.229, 8.906, 19.166], [1.106, 5.486, 19.202], [-2.055, 7.177, 19.082], [-6.477, 6.935, 20.096], [-0.208, 3.541, 20.085], [-3.351, 5.236, 20.05], [0.212, 0.731, 20.178], [-2.96, 2.42, 20.081], [-6.084, 4.103, 20.138], [2.059, 3.89, 21.161], [-1.049, 5.583, 21.007], [-4.215, 7.264, 21.064], [-7.403, 5.652, 21.937], [-1.021, 2.221, 21.95], [-4.236, 3.826, 21.849], [-6.091, 7.516, 22.926], [0.179, 4.163, 22.92], [-2.867, 5.742, 22.73], [-0.214, 0.18, 23.0], [-3.273, 1.836, 22.86], [-6.568, 3.571, 22.876], [1.098, 2.135, 23.91], [-2.015, 3.651, 24.016], [-5.13, 5.476, 23.7]]}}], "notes_on_the_results": {"notes": ["the search could add or remove atoms at the chemical potentials given, as if from a reservoir, and the interface energy includes what that gained; had the two crystals been their only source, with pure elements left over or the alloy's proportions shifted, the same cells would give 1.62 J/m², or less if those elements reacted in turn"]}, "run_times": ["structure search with the learned potential PET-MAD, 3 runs (209 to 224 atoms): 1,030 to 1,404 s each on 16 vCPUs (AMD EPYC).", "r²SCAN relaxation in our DFT code, 3 runs (209 to 224 atoms): 294 to 423 s each on 16 vCPUs (AMD EPYC).", "r²SCAN single point in our DFT code (213 atoms): 1,537 s on 16 vCPUs (AMD EPYC).", "r²SCAN single point in our DFT code, 2 runs (209 to 224 atoms): 364 to 475 s each on 16 vCPUs (AMD EPYC)."]}